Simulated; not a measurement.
{"formula": "CsMgTiBr6", "space_group": "C2", "property": "orbital make-up of the electronic states", "method": {"name": "r²SCAN+U+rVV10 (U = 1.4 eV on Ti), with Löwdin's projections of the states", "program": "our DFT code", "known_error": "In our tests on eleven compounds of Cr to Ni, VASP's U, which acts on other orbitals than our DFT code's, gave the d states 1 to 9 points more of the valence edge, in one made the lowest empty state another band's, and moved the d states' centre up by up to 0.4 eV and the anion's p down by up to 0.6 in the five where those were compared, while another choice of orbitals often changes a share by 10 to 60% of itself."}, "notes": ["Our DFT code projects the states on free atoms' orbitals, made orthogonal by Löwdin's method, and our own script averages over energy, so counts and shares are approximate.", "A shell's centre is the mean energy of the middle 80% of its filled states, over all its element's atoms, and its marks are the means around their 10% and 90% points. Its count includes its share of the bonds, so a formally empty shell has one too.", "Energies are from the valence-band top, and states are counted down to −17 eV. A shell may have gaps between its marks, so its centre is a mean and needn't be a level. Weight in a distant band can pull a mark far out, and the centre too.", "The U lowers the filled states of the shell that it acts on and raises the empty ones, so these figures depend on its size.", "The shares of the highest filled and the lowest empty state are means over any states that are degenerate with them. Those within 0.3 eV can differ, since a flatter band nearby can outweigh that state.", "The rest of the states lies in shells that aren't named, such as most elements' outer s, or in no orbital, as between the atoms. Most metals' empty p shells aren't projected on, so their neighbours' counts and shares take in part of that weight.", "The empty d shell of Cs isn't projected on, so the other atoms' shares take in part of that weight.", "These states are calculated without spin–orbit coupling, which would split Br 4p and Cs 5p.", "The remaining notes are on the crystal's structure and ground state.", "The crystal's structure is within 0.1 Å of space group P312.", "In our tests on five chlorides and bromides, the gap in r²SCAN with a U was up to 1.5 eV too narrow.", "r²SCAN+U+rVV10 can choose the wrong magnetic order, or give one to a crystal that really has none.", "A U can give moments to a compound with one d electron that really has none, as it does the metal SrVO₃, and VO₂, whose ions really pair.", "With a U, an order of the d orbitals can distort a crystal far more than it really does."], "caution": "The crystal's structure or ground state is in some doubt; see the notes after the results.", "values": {"filled_shells": {"Cs 5p": {"electrons_per_atom": 6.0, "centre_eV": -7.64, "lower_mark_eV": -7.7, "upper_mark_eV": -7.6}, "Ti 3d": {"electrons_per_atom": 2.4, "centre_eV": -2.05, "lower_mark_eV": null, "upper_mark_eV": -0.1}, "Br 4p": {"electrons_per_atom": 5.6, "centre_eV": -2.38, "lower_mark_eV": -3.8, "upper_mark_eV": -1.3}}, "shares_within_0.3_eV_of_the_valence_band_top_percent": {"Ti 3d": 73, "Br 4p": 25, "the rest": 2}, "shares_within_0.3_eV_of_the_conduction_band_bottom_percent": {"Ti 3d": 87, "Br 4p": 11, "the rest": 2}, "shares_of_the_highest_filled_state_percent": {"Ti 3d": 70, "Br 4p": 29, "the rest": 1}, "shares_of_the_lowest_empty_state_percent": {"Ti 3d": 87, "Br 4p": 10, "the rest": 4}, "other_spins_edge_below_the_valence_band_top_eV": 1.13, "other_spins_edge_above_the_conduction_band_bottom_eV": 0.67, "top_and_bottom_have_opposite_spins": false}, "structure": {"cell": {"a": 6.791, "b": 11.723, "c": 8.117, "beta": 90.33}, "sites": [["Cs", "2a", 0, 0, 0], ["Mg", "2b", 0, 0.3304, 0.5], ["Ti", "2b", 0, 0.6669, 0.5], ["Br", "4c", 0.1356, 0.5027, 0.6831], ["Br", "4c", 0.1775, 0.8154, 0.6841], ["Br", "4c", 0.1897, 0.1824, 0.6882]], "relaxed_in": "r²SCAN+U+rVV10 (U = 1.4 eV on Ti)", "starting_structure": "a calculated one from the Alexandria database"}, "ground_state": {"method": "r²SCAN+U+rVV10", "program": "our DFT code", "energy_above_hull_meV_per_atom": 51, "magnetic_order": "ferromagnetic", "kind_of_order_is_decided_in_this_method": false}, "notes_on_the_results": {"notes": ["Part of Ti 3d lies far down, among the s bands, which pull its lower mark down to −5.6 eV, so that isn't given as a value.", "The highest energy at which Cs 5p holds most of the states is −7.56 eV, and the next band begins 3.10 eV above that.", "The remaining notes are on the crystal's structure and ground state.", "The crystal's relaxation began in space group P312 with 9 atoms in the primitive cell, and didn't keep that symmetry.", "The magnetic order is undecided, since the lowest states are too close to rank with confidence.", "The gap depends on the order: in r²SCAN+U+rVV10 and on the same k-points, another state, with opposed spins and no net moment, has a gap that is 0.12 eV wider.", "The electrons with a U may settle in several states, and this is the lowest that a search found in this cell."]}, "run_times": {"this_property": ["Our DFT code, r²SCAN+U+rVV10 single point with density of states (9 atoms, 75 k-points, 700-point k-mesh for the density of states, spin-polarised): 2.5 min on 16 vCPUs (Intel Xeon)."]}}